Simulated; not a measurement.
{"formula": "GaV4Se8", "space_group": "F-43m", "property": "orbital make-up of the electronic states", "method": {"name": "r²SCAN, with Löwdin's projections of the states", "program": "our DFT code", "known_error": "In our tests on 61 crystals, our DFT code and VASP agreed within 0.05 eV on a centre and 1 point on a share nine times in ten, but another choice of orbitals often changes a share by 10 to 60% of itself, and typically moves a centre by 0.1 eV, or by 0.3 for an early metal's d and 0.7 for a metal's p."}, "notes": ["Our DFT code projects the states on free atoms' orbitals, made orthogonal by Löwdin's method, and our own script averages over energy, so counts and shares are approximate.", "A shell's centre is the mean energy of the middle 80% of its filled states, over all its element's atoms, and its marks are the means around their 10% and 90% points. Its count includes its share of the bonds, so a formally empty shell has one too.", "Energies are from the Fermi level, and states are counted down to −17 eV. A shell may have gaps between its marks, so its centre is a mean and needn't be a level. Weight in a distant band can pull a mark far out, and the centre too.", "Densities of states are of both spins, and are converged to about 5%, except beside narrow peaks and in dips. Those at the Fermi level are averaged over about 0.1 eV, so beside a steep edge they take in its tail.", "The rest of the states lies in shells that aren't named, such as most elements' outer s, or in no orbital, as between the atoms. Most metals' empty p shells aren't projected on, so their neighbours' counts and shares take in part of that weight.", "These states are calculated without spin–orbit coupling, which would split Se 4p.", "The remaining notes are on the crystal's structure and ground state.", "r²SCAN can give a metal moments that are too large, or that the real one lacks, and can choose the wrong order."], "caution": "The crystal's structure or ground state is in some doubt; see the notes after the results.", "values": {"filled_shells": {"Ga 4s": {"electrons_per_atom": 1.1, "centre_eV": -8.16, "lower_mark_eV": -14.3, "upper_mark_eV": -4.0}, "Ga 4p": {"electrons_per_atom": 1.7, "centre_eV": null, "lower_mark_eV": null, "upper_mark_eV": -2.1}, "V 3d": {"electrons_per_atom": 3.8, "centre_eV": -2.49, "lower_mark_eV": -5.5, "upper_mark_eV": -0.8}, "Se 4p": {"electrons_per_atom": 4.5, "centre_eV": -3.68, "lower_mark_eV": -5.8, "upper_mark_eV": -1.9}}, "states_at_the_fermi_level_per_eV_per_atom": 0.063, "mean_states_per_eV_per_atom_in_ranges_from_the_fermi_level": {"−1.5 to 0 eV": 0.34, "−0.3 to 0 eV": 0.17, "0 to 0.3 eV": 0.63, "0 to 1.5 eV": 0.75}, "shares_at_the_fermi_level_percent": {"V 3d": 81, "Se 4p": 14, "Ga 4p": 1, "the rest": 5}, "states_at_the_fermi_level_per_eV_per_atom_of_its_element": {"Ga 4s": 0.002, "Ga 4p": 0.006, "V 3d": 0.16, "Se 4p": 0.014}}, "structure": {"cell": {"a": 10.202}, "sites": [["Ga", "4a", 0, 0, 0], ["V", "16e", 0.396, 0.396, 0.396], ["Se", "16e", 0.1365, 0.1365, 0.1365], ["Se", "16e", 0.6307, 0.6307, 0.6307]], "relaxed_in": "r²SCAN", "starting_structure": "a measured one from the Crystallography Open Database"}, "ground_state": {"method": "r²SCAN", "program": "our DFT code", "energy_above_hull_meV_per_atom": 1, "magnetic_order": "ferromagnetic"}, "notes_on_the_results": {"notes": ["Part of Ga 4p lies far down, among the s bands, which pull its lower mark down to −14.0 eV, and can pull its centre too, which comes out at −6.87 eV, so neither is given as a value.", "Within 1.5 eV of the Fermi level the density of states, per eV and atom and averaged over about 0.1 eV, is highest (1.60) at +0.95 eV. It stays above half of that from +0.83 to +1.08 eV. Within 1.5 eV of the Fermi level it is lowest (0.028) at −0.65 eV.", "The remaining notes are on the crystal's structure and ground state.", "The V ions lie on a symmetry axis and, by a rough count from the net moment, may have their d level partly filled, and no run started from a Jahn–Teller distortion that alternates from ion to ion. So r²SCAN could have missed a gap that needs such a distortion, or an order of the orbitals or charges.", "The ground state's bands, in r²SCAN, touch or overlap only slightly, and that functional can close a real gap."]}, "run_times": {"this_property": ["Our DFT code, r²SCAN single point with density of states (13 atoms, 6×6×6 k-mesh, 11×11×11 k-mesh for the density of states, spin-polarised): 51 s on 16 vCPUs (AMD EPYC)."]}}